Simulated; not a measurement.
{"formula": "BaNb2O6", "space_group": "Pbam", "property": "a calculation that gave no result", "of": {"calculation": "a search for hops in a learned potential", "settings": {"ion": "O", "by": "interstitial"}}, "method": {"name": "a search for hops in a learned potential, for the crystal as relaxed in r²SCAN", "program": "UPET 0.3.1, and the DFT code"}, "notes": ["The remaining notes are on the crystal's structure and ground state.", "A measured crystal that otherwise matches it is reported with a distortion to a lower symmetry, which the calculated one lacks.", "In a wide-gap oxide of Ti, V, Nb, Ta, Mo or W, the gap in r²SCAN is typically 0 to 15% below the measured edge of absorption, by our tests."], "caution": "Some of these results are doubtful; see the notes after them.", "structure": {"cell": {"a": 6.13, "b": 10.47, "c": 3.897}, "sites": [["Ba", "2a", 0, 0, 0], ["Nb", "4h", 0.0447, 0.3483, 0.5], ["O", "4g", 0.0925, 0.3483, 0], ["O", "4h", 0.1136, 0.8048, 0.5], ["O", "4h", 0.1955, 0.5397, 0.5]], "relaxed_in": "r²SCAN", "starting_structure": "a measured one from the Crystallography Open Database"}, "ground_state": {"method": "r²SCAN", "program": "dft", "energy_above_hull_meV_per_atom": 0, "magnetic_order": "none"}, "notes_on_the_results": {"notes": ["No barrier is given for interstitial O, since the search in the learned potential failed to reach the saddle of a hop that may decide the barrier, and a second search, in PET-OMat, gave no sound path either. So DFT had no sound path to calculate. The search ran in the learned potential PET-MAD, in a supercell of 72 atoms that repeats every 9.9 Å, with the crystal's lattice held. The interstitial and its saddles were then relaxed again in a cell of 288 atoms (16.1 Å), whose energies are given. The potential has no notion of charge. The interstitial can rest in several forms. Form A is at (0.01, 0.17, 0.50), with 1 Nb at 2.06 Å and 1 O at 1.45 Å. Form B, which is 0.01 eV higher, is at (0.12, 0.24, 0.08), with 1 Nb at 2.05 Å and 1 O at 1.47 Å. Form C, which is 0.06 eV higher, is at (0.49, 0.30, 0.70), with 1 Nb at 1.94 Å and 1 O at 1.46 Å. Form D, which is 0.06 eV higher, is at (0.49, 0.30, 0.30), with 1 Nb at 1.94 Å and 1 O at 1.46 Å. Energies are counted from the interstitial's lowest form. The interstitial's lowest hops are one from form C to form D, in which 2 atoms move together, by 1.00 and 0.99 Å, with its saddle at 0.35 eV; one from form D to form D, in which 2 atoms move together, by 3.17 and 1.00 Å, at 1.06 eV in the smaller cell; one from form C to form C, in which 2 atoms move together, by 3.19 and 0.99 Å, at 1.08 eV in the smaller cell; one from form A to form C, in which 2 atoms move together, by 2.70 and 0.99 Å, at 2.19 eV in the smaller cell. A saddle that is given only for the smaller cell couldn't be followed into the larger. Of 40 candidate hops, 4 were followed to a saddle. As the potential relaxes them, without DFT, the hops that it followed to a saddle cross the crystal along c at 1.06 eV, which is at best an upper limit. That figure doesn't count as a value. Halfway along, and roughly relaxed by the potential in the smaller cell, one hop whose saddle wasn't reached lies at 0.13 eV. The search broke down there, so that is no result. Its band had its highest image at 8.79 eV when given up, which is no result either. The search was then repeated with PET-OMat as the potential. As the potential relaxes them, without DFT, the hops that it followed to a saddle cross the crystal along c at 0.55 eV, which fails a check and may be far off. That figure doesn't count as a value. Halfway along, and roughly relaxed by the potential in the smaller cell, 3 hops whose saddles weren't reached lie at 0.00 eV, 0.18 eV and 0.24 eV. The search broke down there, so that is no result. 2 of their bands had their highest images at 17.24 eV and 20.90 eV when given up, which is no result either. Every barrier, place, length and energy here, but the perfect crystal's, comes from structures that the learned potential relaxed and DFT didn't. Fixed settings of the search for hops, unless a run says otherwise: BFGS relaxes the defect's forms to 0.015 eV/Å or for 150 steps, whichever comes first. A band starts with 5 to 9 images between its ends, and has springs of 1 eV/Å² and the improved tangent. FIRE moves it to 0.3 eV/Å or for 25 steps, and then, with its top image climbing and looser limits for the others, to 0.04 eV/Å or for 80 steps. A band that passes a resting place is split there. A top image that hasn't settled is then moved on its own, by BFGS. A hop is given up if its ends relax to other places, if over 0.12 eV/Å is left on its top image, or if an atom jumps over 2.2 Å between images. In a larger cell BFGS relaxes each form and saddle to 0.01 eV/Å or for 110 steps, with a saddle kept from moving along its band. Any band still running 120 minutes into the search is stopped, and so is any relaxation at 180 minutes. Within one search, any second potential only recalculates the energies, with no atom moved, and its figures aren't given here.", "In hindsight, the atoms don't move in step in the hop whose moves are 3.19 and 0.99 Å, though they're said to move together. At the top of its path, at least one of them has under a third of the fastest one's pace, for the length of its move.", "The remaining notes are on the crystal's structure and ground state.", "The crystal's relaxation began in space group P2_1/c with 18 atoms in the primitive cell, and ended within 0.03 Å of the higher symmetry of space group Pbam."]}, "run_times": {"this_calculation": ["The learned potential PET-MAD, relaxations and nudged elastic bands for an interstitial's hops (73 atoms, at least 4 paths, minima and saddles relaxed again with 289 atoms): 80 min on 16 vCPUs (AMD EPYC).", "The learned potential PET-OMat, relaxations and nudged elastic bands for an interstitial's hops (73 atoms, at least 10 paths, minima and saddles relaxed again with 289 atoms): 68 min on 16 vCPUs (AMD EPYC).", "Together these used 40 vCPU-hours."]}}